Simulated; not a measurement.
{"formula": "CsMgPO4·6H2O", "space_group": "F-43m", "property": "shifts of the vibrations at Γ with pressure", "method": {"name": "harmonic modes at Γ, from force constants by perturbation theory in r²SCAN, in cells with 2% less and more volume, with the shape and atoms relaxed", "program": "The DFT code, with our own scripts for the modes and their slopes", "known_error": "In our tests on 14 insulators without moments, half of 62 measured slopes, all under 10 cm⁻¹ per GPa, were met within 0.4, and nine in ten within 1.1."}, "notes": ["A Grüneisen parameter is −d ln ν/d ln V, and a slope is that times the frequency over the bulk modulus, both at zero pressure and 0 K.", "A line whose frequency is imaginary or zero is given no shift.", "Under 50 cm⁻¹ neither a Grüneisen parameter nor a slope counts as a value, since a small error in the forces can change them much.", "In our tests, two codes' Grüneisen parameters differed by up to 0.15 for lines above 170 cm⁻¹, and mostly by up to 0.4 for those from 90 to 150, and none under 90 was compared. For a line near 90 cm⁻¹ that pressure softens fast, they were −5.9 and −4.4.", "Polar modes are taken at their transverse frequencies.", "A negative frequency is an imaginary one.", "The remaining notes are on the crystal's structure and ground state.", "The gap in r²SCAN is typically 20 to 30% too narrow, by our tests."], "caution": "Some of these results are doubtful; see the notes after them.", "values": {"highest_mode_slope_cm-1_per_GPa": null, "highest_mode_gruneisen_parameter": null, "least_gruneisen_parameter_of_modes_from_50_cm-1": null, "modes": [{"frequency_cm-1": -45, "symmetry": "T1", "allowed_in": "neither Raman nor infrared", "gruneisen_parameter": null, "slope_cm-1_per_GPa": null, "kinetic_energy_and_motion": "O 97%; shifts H₂O groups"}, {"frequency_cm-1": 31, "symmetry": "T2", "allowed_in": "Raman and infrared", "gruneisen_parameter": null, "slope_cm-1_per_GPa": null, "kinetic_energy_and_motion": "Cs 62%, O 28%"}, {"frequency_cm-1": 96, "symmetry": "T1", "allowed_in": "neither Raman nor infrared", "gruneisen_parameter": null, "slope_cm-1_per_GPa": null, "kinetic_energy_and_motion": "O 96%; turns PO₄ groups"}, {"frequency_cm-1": 127, "symmetry": "T2", "allowed_in": "Raman and infrared", "gruneisen_parameter": null, "slope_cm-1_per_GPa": null, "kinetic_energy_and_motion": "O 82%; shifts H₂O groups"}, {"frequency_cm-1": 218, "symmetry": "T2", "allowed_in": "Raman and infrared", "gruneisen_parameter": null, "slope_cm-1_per_GPa": null, "kinetic_energy_and_motion": "O 57%, Mg 34%"}, {"frequency_cm-1": 282, "symmetry": "T1", "allowed_in": "neither Raman nor infrared", "gruneisen_parameter": null, "slope_cm-1_per_GPa": null, "kinetic_energy_and_motion": "O 89%; shifts H₂O groups"}, {"frequency_cm-1": 294, "symmetry": "E", "allowed_in": "Raman", "gruneisen_parameter": null, "slope_cm-1_per_GPa": null, "kinetic_energy_and_motion": "O 91%; shifts H₂O groups"}, {"frequency_cm-1": 317, "symmetry": "T2", "allowed_in": "Raman and infrared", "gruneisen_parameter": null, "slope_cm-1_per_GPa": null, "kinetic_energy_and_motion": "O 87%; shifts H₂O groups"}, {"frequency_cm-1": 394, "symmetry": "A1", "allowed_in": "Raman", "gruneisen_parameter": null, "slope_cm-1_per_GPa": null, "kinetic_energy_and_motion": "O 91%; shifts H₂O groups"}, {"frequency_cm-1": 444, "symmetry": "T2", "allowed_in": "Raman and infrared", "gruneisen_parameter": null, "slope_cm-1_per_GPa": null, "kinetic_energy_and_motion": "Mg 50%, O 43%; stretches Mg–O"}, {"frequency_cm-1": 466, "symmetry": "E", "allowed_in": "Raman", "gruneisen_parameter": null, "slope_cm-1_per_GPa": null, "kinetic_energy_and_motion": "O 97%; bends PO₄ groups"}, {"frequency_cm-1": 558, "symmetry": "T2", "allowed_in": "Raman and infrared", "gruneisen_parameter": null, "slope_cm-1_per_GPa": null, "kinetic_energy_and_motion": "O 74%, P 20%; bends PO₄ groups"}, {"frequency_cm-1": 715, "symmetry": "T1", "allowed_in": "neither Raman nor infrared", "gruneisen_parameter": null, "slope_cm-1_per_GPa": null, "kinetic_energy_and_motion": "H 98%; turns H₂O groups"}, {"frequency_cm-1": 783, "symmetry": "A2", "allowed_in": "neither Raman nor infrared", "gruneisen_parameter": null, "slope_cm-1_per_GPa": null, "kinetic_energy_and_motion": "H 100%; turns H₂O groups"}, {"frequency_cm-1": 820, "symmetry": "T2", "allowed_in": "Raman and infrared", "gruneisen_parameter": null, "slope_cm-1_per_GPa": null, "kinetic_energy_and_motion": "H 95%; turns H₂O groups"}, {"frequency_cm-1": 823, "symmetry": "T1", "allowed_in": "neither Raman nor infrared", "gruneisen_parameter": null, "slope_cm-1_per_GPa": null, "kinetic_energy_and_motion": "H 96%; turns H₂O groups"}, {"frequency_cm-1": 891, "symmetry": "T1", "allowed_in": "neither Raman nor infrared", "gruneisen_parameter": null, "slope_cm-1_per_GPa": null, "kinetic_energy_and_motion": "H 98%; turns H₂O groups"}, {"frequency_cm-1": 923, "symmetry": "A1", "allowed_in": "Raman", "gruneisen_parameter": null, "slope_cm-1_per_GPa": null, "kinetic_energy_and_motion": "O 100%; stretches P–O symmetrically"}, {"frequency_cm-1": 933, "symmetry": "E", "allowed_in": "Raman", "gruneisen_parameter": null, "slope_cm-1_per_GPa": null, "kinetic_energy_and_motion": "H 97%; turns H₂O groups"}, {"frequency_cm-1": 938, "symmetry": "T2", "allowed_in": "Raman and infrared", "gruneisen_parameter": null, "slope_cm-1_per_GPa": null, "kinetic_energy_and_motion": "H 90%; turns H₂O groups"}, {"frequency_cm-1": 991, "symmetry": "T2", "allowed_in": "Raman and infrared", "gruneisen_parameter": null, "slope_cm-1_per_GPa": null, "kinetic_energy_and_motion": "O 53%, P 46%; stretches P–O antisymmetrically"}, {"frequency_cm-1": 1630, "symmetry": "E", "allowed_in": "Raman", "gruneisen_parameter": null, "slope_cm-1_per_GPa": null, "kinetic_energy_and_motion": "H 94%; bends H₂O groups"}, {"frequency_cm-1": 1654, "symmetry": "T2", "allowed_in": "Raman and infrared", "gruneisen_parameter": null, "slope_cm-1_per_GPa": null, "kinetic_energy_and_motion": "H 95%; bends H₂O groups"}, {"frequency_cm-1": 1724, "symmetry": "A1", "allowed_in": "Raman", "gruneisen_parameter": null, "slope_cm-1_per_GPa": null, "kinetic_energy_and_motion": "H 95%; bends H₂O groups"}, {"frequency_cm-1": 3130, "symmetry": "T1", "allowed_in": "neither Raman nor infrared", "gruneisen_parameter": null, "slope_cm-1_per_GPa": null, "kinetic_energy_and_motion": "H 91%; stretches O–H antisymmetrically"}, {"frequency_cm-1": 3147, "symmetry": "E", "allowed_in": "Raman", "gruneisen_parameter": null, "slope_cm-1_per_GPa": null, "kinetic_energy_and_motion": "H 96%; stretches O–H symmetrically"}, {"frequency_cm-1": 3157, "symmetry": "T2", "allowed_in": "Raman and infrared", "gruneisen_parameter": null, "slope_cm-1_per_GPa": null, "kinetic_energy_and_motion": "H 94%; stretches O–H"}, {"frequency_cm-1": 3246, "symmetry": "T2", "allowed_in": "Raman and infrared", "gruneisen_parameter": null, "slope_cm-1_per_GPa": null, "kinetic_energy_and_motion": "H 93%; stretches O–H"}, {"frequency_cm-1": 3328, "symmetry": "A1", "allowed_in": "Raman", "gruneisen_parameter": null, "slope_cm-1_per_GPa": null, "kinetic_energy_and_motion": "H 96%; stretches O–H symmetrically"}], "bulk_modulus_GPa": 50}, "structure": {"cell": {"a": 10.019}, "sites": [["Cs", "4a", 0, 0, 0], ["Mg", "4c", 0.25, 0.25, 0.25], ["H", "48h", 0.1922, 0.1922, 0.5117], ["P", "4b", 0.5, 0.5, 0.5], ["O", "16e", 0.5891, 0.5891, 0.5891], ["O", "24g", 0.0439, 0.25, 0.25]], "relaxed_in": "r²SCAN", "starting_structure": "a measured one from the Crystallography Open Database"}, "ground_state": {"method": "r²SCAN", "program": "dft", "energy_above_hull_meV_per_atom": 0, "magnetic_order": "none"}, "notes_on_the_results": {"notes": ["An imaginary frequency means that in r²SCAN the crystal would distort along that vibration. Moving the atoms along the vibration at 45i cm⁻¹ would lower the space group to I-4, R3 or Cm, or further, depending on how its components are combined.", "No shift counts as a value, since the structure is unstable as calculated.", "Its harmonic spectrum, by frozen waves, has a mode of 67i cm⁻¹ at L, so the crystal may distort at 0 K, and all of this is for the undistorted structure."]}, "run_times": {"this_property": ["r²SCAN relaxation in a fixed cell, 3 runs (25 atoms, 6×6×6 k-mesh): from 8 s (1 step) to 20 s (5 steps) on 16 vCPUs (AMD EPYC), summing to 44 s.", "r²SCAN DFPT Γ-point phonons with their ground state, 3 runs (25 atoms, 4×4×4 k-mesh): 29 to 36 s each on 16 vCPUs (Intel Xeon), summing to 97 s.", "Together these used 38 vCPU-minutes."]}}